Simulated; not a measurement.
{"formula": "Ag2CdSnSe4", "space_group": "I-42m", "property": "Pockels effect", "method": {"name": "r²SCAN perturbation theory for χ⁽²⁾, the Raman tensors and the Born charges, and r²SCAN+rVV10 finite displacements for the vibrations at Γ, in a clamped cell at 0 K and at low optical frequency", "program": "The DFT code, with our own scripts for combining those by Veithen, Gonze and Ghosez's formula", "known_error": "The error of these figures isn't known, since our tests against measurement counted no such run."}, "notes": ["A direction in square brackets is a lattice vector's.", "If spin–orbit coupling, which this response leaves out, makes the real gap narrower than r²SCAN's is without it, the electrons' response is probably larger, and if it closes or inverts the gap these values don't hold.", "The remaining notes are on the crystal's structure and ground state.", "The ground state's two gaps alone don't show whether spin–orbit coupling has inverted the bands.", "r²SCAN+rVV10 puts Cu's and Ag's filled d levels too high, so such a compound's gap is typically 0.6 to 1.1 eV too narrow, and can close."], "caution": "Some of these results are doubtful; see the notes after them.", "values": {"largest_r_pm_per_V": null, "largest_n3r_pm_per_V": null, "largest_n3r_over_the_permittivity_along_the_field_pm_per_V": null}, "structure": {"cell": {"a": 5.971, "c": 12.358}, "sites": [["Ag", "4d", 0, 0.5, 0.25], ["Cd", "2a", 0, 0, 0], ["Sn", "2b", 0, 0, 0.5], ["Se", "8i", 0.2422, 0.2422, 0.376]], "relaxed_in": "r²SCAN+rVV10", "starting_structure": "a calculated one from the Open Quantum Materials Database"}, "ground_state": {"method": "r²SCAN+rVV10", "program": "dft", "energy_above_hull_meV_per_atom": 14, "magnetic_order": "none"}, "notes_on_the_results": {"notes": ["This run failed a check, so its figures are only in these notes, as calculated, and aren't given as values. In r²SCAN+rVV10 the gap is only 0.14 eV, under our limit of 0.3 eV, below which a response of third order may be far off. In r²SCAN+rVV10 the least direct gap is only 0.14 eV, under our limit of 0.7 eV, below which a response of third order depends strongly on the gap, and may not be converged. In r²SCAN+rVV10 the least direct gap is only 0.14 eV, under our limit of 0.3 eV, below which the response to a field may not be converged.", "The electrons' response keeps r²SCAN's own gap, which is about 0.2 eV on its k-mesh, though a mesh can miss the band edges. The cell is clamped, as above its acoustic resonances, so the part that a piezoelectric strain adds is left out.", "r in pm/V, with its electrons' and its ions' parts in brackets, and x, y and z along a, b and c: r₆₃ = +4.05 (−1.08, +5.12), r₄₁ = +1.13 (−1.14, +2.28), and symmetry gives the rest.", "The largest coefficient for any polarisation of the light and direction of the field is 4.05 pm/V, for light polarised along [110] and a field along c. The clamped permittivity along that field is 11.5.", "Of that coefficient, taken as positive, the electrons give −1.08 pm/V and the ions +5.12. The ions' largest parts come from the vibrations at 115 cm⁻¹ (+2.21 pm/V, with its kinetic energy 71% on Ag and 14% on Se), 180 cm⁻¹ (+1.60 pm/V, with 65% on Se and 32% on Cd) and 231 cm⁻¹ (+1.19 pm/V, with 53% on Se and 46% on Sn).", "The electrons' refractive index n at low frequency is 3.194 for light polarised across c and 3.096 along it. A field E changes the refractive index n by −n³rE/2.", "The product n³r reaches 132 pm/V, for about the same light and field as r.", "The ratio of n³r to the clamped permittivity along the field reaches 11.5 pm/V, for about the same light and field as r.", "The remaining notes are on the crystal's structure and ground state.", "Learned potentials relaxed some other structures of this formula and put them higher, and DFT didn't calculate them, so one may still be lower."]}, "run_times": {"this_property": ["r²SCAN DFPT Raman tensors and χ⁽²⁾ with their ground state (8 atoms, 4×4×4 k-mesh, 8×8×8 k-mesh for the density and further k-points of its own for the field's response): 18 min on 16 vCPUs (AMD EPYC).", "r²SCAN+rVV10 finite-difference Γ-point phonons with their ground state (8 atoms, 200 k-points): 87 s on 16 vCPUs (AMD EPYC).", "r²SCAN DFPT permittivity and Born charges with their ground state (8 atoms, 200 k-points, 12×12×12 k-mesh for the density and further k-points of its own for the field's response): 69 s on 16 vCPUs (AMD EPYC).", "Together these used 5.4 vCPU-hours."]}}